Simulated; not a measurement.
{"formula": "YFeO3", "space_group": "Pnma", "property": "electric field gradients and quadrupole couplings", "method": {"name": "r²SCAN+U (U = 2.5 eV on Fe)", "program": "dft", "known_error": "In our tests on 74 crystals, none a known magnet or with a U, 83 quadrupole couplings lay typically 10% from the measured ones, but small ones can be far off, and in four salts with nearly degenerate d orbitals Fe's Mössbauer splittings were mostly 1.6 to 3 times too large."}, "notes": ["The gradients are for atoms at rest. Vzz is the tensor's principal value of largest size. A coupling is the size of eQVzz/h, for the isotope's tabulated quadrupole moment Q (Stone, IAEA, INDC(NDS)-0833, 2021). A site's number counts its element's sites in the structure's order.", "The gradients are those of the magnetic state, whose order, uneven filling of the orbitals or slight distortion can give a site a gradient or an asymmetry that the structure's symmetry forbids. Where it makes a site's atoms differ, the largest is given. An NQR line leaves out the hyperfine field of that order, which would split it.", "The remaining notes are on the crystal's structure and ground state.", "In our tests on oxides, the gap in r²SCAN with a U missed measured ones by 0.5 eV on average, and was about as often too wide as too narrow.", "r²SCAN+U can choose the wrong magnetic order, or give one to a crystal that really has none."], "values": {"sites": {"Y": {"Vzz_1e21_V_per_m2": -7.85, "asymmetry": 0.45}, "Fe": {"Vzz_1e21_V_per_m2": 1.4, "asymmetry": 0.76}, "O1": {"Vzz_1e21_V_per_m2": 4.22, "asymmetry": 0.24, "Vzz_axis": "along b", "isotope": "17O", "quadrupole_coupling_size_MHz": 2.61, "highest_NQR_line_MHz": 0.775}, "O2": {"Vzz_1e21_V_per_m2": 4.09, "asymmetry": 0.61, "Vzz_axis": "at 20° to its shortest bond (to Fe)", "isotope": "17O", "quadrupole_coupling_size_MHz": 2.53, "highest_NQR_line_MHz": 0.715}}}, "structure": {"cell": {"a": 5.601, "b": 7.629, "c": 5.285}, "sites": [["Y", "4c", 0.0687, 0.25, 0.4811], ["Fe", "4a", 0, 0, 0], ["O", "4c", 0.459, 0.25, 0.6127], ["O", "8d", 0.1958, 0.558, 0.6929]], "relaxed_in": "r²SCAN+U (U = 2.5 eV on Fe)", "starting_structure": "a measured one from the Crystallography Open Database"}, "ground_state": {"method": "r²SCAN+U", "program": "dft", "energy_above_hull_meV_per_atom": 0, "magnetic_order": "antiferromagnetic"}, "notes_on_the_results": {"notes": ["By Löwdin's projections, O1's p orbital along the axis of Vzz holds 1.67 electrons, and the two across it 1.73 each on average; O2's p orbital along the axis of Vzz holds 1.67 electrons, and the two across it 1.73 each on average. These counts move charge from anions to cations, so they compare only between sites with like neighbours, and to about 0.03 electron. So small an imbalance says little about the gradient."]}, "run_times": {"this_property": ["r²SCAN+U single point with electric field gradients (20 atoms, 180 k-points, spin-polarised): 19 s on 16 vCPUs (AMD EPYC).", "r²SCAN+U single point (20 atoms, 180 k-points, spin-polarised): 60 s on 16 vCPUs (Intel Xeon).", "Together these used 21 vCPU-minutes."]}}